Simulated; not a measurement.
{"formula": "InSnF5", "space_group": "Immm", "property": "spin–orbit splittings at the band edges", "method": {"name": "r²SCAN with spin–orbit coupling", "program": "dft", "known_error": "In our tests on 11 semiconductors with no atom heavier than tellurium, r²SCAN's split-off energies were typically 5% under the measured ones (in Carrier and Wei, arXiv:cond-mat/0403409), while its gaps are usually too narrow, and its spin splittings have had only one test against measurement (Sakano et al., arXiv:1205.3005)."}, "notes": ["The bands, and so the gap, were made self-consistent with spin–orbit coupling, with no atom moved.", "The crystal has an inversion, which with time reversal keeps every level twofold, so no band's spins are split.", "Coordinates of k are in the reciprocal axes of the conventional cell.", "The remaining notes are on the crystal's structure and ground state.", "The gap of a halide in r²SCAN is typically 25 to 35% too narrow, by our tests."], "values": {"r²SCAN_gap_without_the_coupling_eV": 2.81, "r²SCAN_gap_with_the_coupling_eV": 2.78, "valence_top_at": "zone-boundary point k = (0.5, 0.5, 0)", "conduction_bottom_at": "zone-boundary point k = (0, 0.5, 0.5)", "valence_spin_splitting_meV": 0, "valence_spin_splitting_coefficient_α_eV_Å": 0, "conduction_spin_splitting_meV": 0, "conduction_spin_splitting_coefficient_α_eV_Å": 0}, "structure": {"cell": {"a": 4.169, "b": 6.954, "c": 8.656}, "sites": [["In", "2a", 0, 0, 0], ["Sn", "2c", 0.5, 0.5, 0], ["F", "2b", 0, 0.5, 0.5], ["F", "4g", 0, 0.3009, 0], ["F", "4i", 0, 0, 0.2371]], "relaxed_in": "r²SCAN", "starting_structure": "a calculated one from the Alexandria database"}, "ground_state": {"method": "r²SCAN", "program": "dft", "energy_above_hull_meV_per_atom": 81, "magnetic_order": "none"}, "notes_on_the_results": {"notes": ["Without the coupling, neither edge is a threefold level that lies clear of the other bands, so no split-off energy is given."]}, "run_times": {"this_property": ["r²SCAN+SOC single point with band energies (7 atoms, 80 k-points, with a search for the band edges over many further k-points): 8 s on 16 vCPUs (AMD EPYC)."]}}